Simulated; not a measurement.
{"formula": "RhPt3Sb8", "space_group": "R-3", "property": "electric field gradients and quadrupole couplings", "method": {"name": "r²SCAN", "program": "dft", "known_error": "These runs use's own PAW data, which differ from the ground state's."}, "notes": ["The gradients are for atoms at rest. Vzz is the tensor's principal value of largest size. A coupling is the size of eQVzz/h, for the isotope's tabulated quadrupole moment Q (Stone, IAEA, INDC(NDS)-0833, 2021). A site's number counts its element's sites in the structure's order.", "Spin–orbit coupling is left out, which can move the gradients at and beside Pt and Sb. In our tests it moved some heavy elements' by next to nothing, and Bi's in Bi₂Se₃ by over half.", "We haven't compared a gradient at Pt with measurement, so the known error doesn't cover it."], "caution": "Some of these results are doubtful; see the notes after them.", "structure": {"cell": {"a": 9.182, "c": 11.209}, "sites": [["Rh", "3a", 0, 0, 0], ["Pt", "9e", 0.5, 0, 0], ["Sb", "6c", 0, 0, 0.3751], ["Sb", "18f", 0.0009, 0.2469, 0.8773]], "relaxed_in": "r²SCAN", "starting_structure": "a guess, made by putting other elements into another crystal's structure, and relaxing or resizing it with learned potentials"}, "values": {"sites": {"Rh": {"Vzz_1e21_V_per_m2": -3.17, "asymmetry": 0.0}, "Pt": {"Vzz_1e21_V_per_m2": -5.79, "asymmetry": 0.19, "Vzz_axis": "at 66° to its shortest bond (to Sb)"}, "Sb1": {"Vzz_1e21_V_per_m2": 4.9, "asymmetry": 0.0, "isotope": "121Sb", "quadrupole_coupling_size_MHz": 64.4, "highest_NQR_line_MHz": 19.3}, "Sb2": {"Vzz_1e21_V_per_m2": -9.3, "asymmetry": 0.47, "isotope": "121Sb", "quadrupole_coupling_size_MHz": 122, "highest_NQR_line_MHz": 35.3}}}, "ground_state": {"method": "r²SCAN", "program": "dft", "energy_above_hull_meV_per_atom": 23, "magnetic_order": "none"}, "notes_on_the_results": {"notes": ["By Löwdin's projections in the DFT code, Pt's d orbitals hold 8.97 electrons, and dxy + dx²−y² − (dxz + dyz)/2 − dz² is −0.09, with z along the axis of Vzz. These counts move charge from anions to cations, so they compare only between sites with like neighbours, and to about 0.03 electron. A positive imbalance makes Vzz more positive, but uneven p orbitals, which aren't counted, often outweigh it.", "The gradient at Pt is what is left of large parts that cancel.", "At Rh, Sb1 and Sb2, a coarser mesh of k-points may change the gradient by up to a quarter, or by 0.04 × 10²¹ V/m² where it is small."]}, "run_times": {"this_property": ["r²SCAN single point with electric field gradients (12 atoms, 686 k-points): 46 s on 4 vCPUs (Intel Xeon).", "r²SCAN single point with electric field gradients on a coarser k-mesh as a check (12 atoms, 432 k-points): 1.9 min on 4 vCPUs (Intel Xeon).", "r²SCAN single point (12 atoms, 432 k-points): 18 s on 16 vCPUs (AMD EPYC).", "Together these used 15 vCPU-minutes."]}}